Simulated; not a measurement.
{"series": "Core levels after adsorption of ethyl compounds, EtX, on bare Ir(111)", "what_changes": "the head group X", "about": "These values are gathered from the members' own records, and the series may have further members that aren't given here. A pair of members is compared in the methods that have both. The methods disagree on it if two put it in opposite orders, each by more than any stated margin, and it's otherwise too close to tell if one is within that margin. Signs are counted likewise. A percentage is null where the mean size is within the margin. Agreement between methods doesn't show that they're right.", "quantities": [{"quantity": "O 1s binding energy from the Fermi level, in eV", "methods_and_checks": ["Plane-wave PAW DFT in VASP 6.6.1, as the difference of total energies with and without a core hole, corrected on a surface for the hole's periodic images. Each functional takes the same structure, which r²SCAN+rVV10 in our DFT code relaxed, mostly from a learned potential's proposal. Each element's binding energies are tied to one measured line, so the functionals' agreement on their size shows little, and it's their changes between members that test them. The runs have a frozen core, and on our test molecules r²SCAN's 2p shifts of Al, Si, P and S were on average 6 to 7% larger than all-electron PySCF's, by up to 0.6 eV, and some metals' were off by as large a share or more. A small shift whose initial- and final-state parts nearly cancel can be off by a larger one. A member with unlike atoms of an element gives the sort that its note names. Unless the quantity names an element, that atom can be of another element from one member to the next, as the one that binds comes first. Outside metals each face has its own zero, its vacuum level, so a change of binding energy between faces includes that of their potentials, and spectra wouldn't show it as it stands. Members can differ in their site and coverage, and their own records have the known errors."], "members": [{"member": "EtOH", "note": "1s of O in EtOH, bonded to H and C, and to Ir of the surface", "r²SCAN": 532.65, "RPBE": 532.66, "PBEsol": 532.66}, {"member": "EtCOOH", "note": "1s of O in EtCOOH, bonded to C, and to Ir of the surface; its sort is unchecked against measurements", "r²SCAN": 532.13, "RPBE": 532.05, "PBEsol": 532.14}], "agreement": {"margin": 0.1, "all methods": {"on_each_member's_sign": {"agree": 2, "disagree": 0}, "on_each_pair's_order": {"agree": 1, "disagree": 0}}, "RPBE against r²SCAN": {"on_each_member's_sign": {"agree": 2, "disagree": 0}, "on_each_pair's_order": {"agree": 1, "disagree": 0}, "mean_difference": -0.035, "mean_absolute_difference_as_percent_of_the_mean_size": 0.0, "mean_absolute_difference_in_changes_between_members_as_percent_of_their_mean_size": 17.3}, "PBEsol against r²SCAN": {"on_each_member's_sign": {"agree": 2, "disagree": 0}, "on_each_pair's_order": {"agree": 1, "disagree": 0}, "mean_difference": 0.01, "mean_absolute_difference_as_percent_of_the_mean_size": 0.0, "mean_absolute_difference_in_changes_between_members_as_percent_of_their_mean_size": 0.0}}}, {"quantity": "shift of the named atom's line from the free molecule's, in eV", "methods_and_checks": ["Plane-wave PAW DFT in VASP 6.6.1, as the difference of total energies with and without a core hole, corrected on a surface for the hole's periodic images. Each functional takes the same structure, which r²SCAN+rVV10 in our DFT code relaxed, mostly from a learned potential's proposal. Each element's binding energies are tied to one measured line, so the functionals' agreement on their size shows little, and it's their changes between members that test them. The runs have a frozen core, and on our test molecules r²SCAN's 2p shifts of Al, Si, P and S were on average 6 to 7% larger than all-electron PySCF's, by up to 0.6 eV, and some metals' were off by as large a share or more. A small shift whose initial- and final-state parts nearly cancel can be off by a larger one. A member with unlike atoms of an element gives the sort that its note names. Unless the quantity names an element, that atom can be of another element from one member to the next, as the one that binds comes first. Outside metals each face has its own zero, its vacuum level, so a change of binding energy between faces includes that of their potentials, and spectra wouldn't show it as it stands. Members can differ in their site and coverage, and their own records have the known errors."], "members": [{"member": "EtOH", "note": "1s of O in EtOH, bonded to H and C, and to Ir of the surface; counted from free EtOH's O bonded to H and C", "r²SCAN": -0.55, "RPBE": -0.72, "PBEsol": -0.53}, {"member": "EtSH", "note": "2p3/2 of S in EtSH, bonded to H and C, and to Ir of the surface; counted from free EtSH's S bonded to H and C; its sort is unchecked against measurements", "r²SCAN": -0.05, "RPBE": -0.23, "PBEsol": -0.05}, {"member": "EtCOOH", "note": "1s of O in EtCOOH, bonded to C, and to Ir of the surface; counted from free EtCOOH's O bonded to C; its sort is unchecked against measurements", "r²SCAN": -0.36, "RPBE": -0.55, "PBEsol": -0.34}], "agreement": {"margin": 0.1, "all methods": {"on_each_member's_sign": {"agree": 2, "disagree": 0, "too_close_to_tell": 1}, "on_each_pair's_order": {"agree": 3, "disagree": 0}}, "RPBE against r²SCAN": {"on_each_member's_sign": {"agree": 2, "disagree": 0, "too_close_to_tell": 1}, "on_each_pair's_order": {"agree": 3, "disagree": 0}, "mean_difference": -0.18, "mean_absolute_difference_as_percent_of_the_mean_size": 56.3, "mean_absolute_difference_in_changes_between_members_as_percent_of_their_mean_size": 4.0}, "PBEsol against r²SCAN": {"on_each_member's_sign": {"agree": 2, "disagree": 0, "too_close_to_tell": 1}, "on_each_pair's_order": {"agree": 3, "disagree": 0}, "mean_difference": 0.0133, "mean_absolute_difference_as_percent_of_the_mean_size": 4.2, "mean_absolute_difference_in_changes_between_members_as_percent_of_their_mean_size": 4.0}}}, {"quantity": "C 1s binding energy from the Fermi level, in eV", "methods_and_checks": ["Plane-wave PAW DFT in VASP 6.6.1, as the difference of total energies with and without a core hole, corrected on a surface for the hole's periodic images. Each functional takes the same structure, which r²SCAN+rVV10 in our DFT code relaxed, mostly from a learned potential's proposal. Each element's binding energies are tied to one measured line, so the functionals' agreement on their size shows little, and it's their changes between members that test them. The runs have a frozen core, and on our test molecules r²SCAN's 2p shifts of Al, Si, P and S were on average 6 to 7% larger than all-electron PySCF's, by up to 0.6 eV, and some metals' were off by as large a share or more. A small shift whose initial- and final-state parts nearly cancel can be off by a larger one. A member with unlike atoms of an element gives the sort that its note names. Unless the quantity names an element, that atom can be of another element from one member to the next, as the one that binds comes first. Outside metals each face has its own zero, its vacuum level, so a change of binding energy between faces includes that of their potentials, and spectra wouldn't show it as it stands. Members can differ in their site and coverage, and their own records have the known errors."], "members": [{"member": "EtOH", "note": "1s of C in EtOH, bonded to 2 H, O and C", "r²SCAN": 286.02, "RPBE": 285.99, "PBEsol": 285.9}, {"member": "EtSH", "note": "1s of C in EtSH, bonded to 2 H, C and S; its sort is unchecked against measurements", "r²SCAN": 284.9, "RPBE": 284.9, "PBEsol": 284.87}, {"member": "EtCOOH", "note": "1s of C in EtCOOH, bonded to 2 O and C; its sort is unchecked against measurements", "r²SCAN": 287.62, "RPBE": 287.39, "PBEsol": 287.5}], "agreement": {"margin": 0.1, "all methods": {"on_each_member's_sign": {"agree": 3, "disagree": 0}, "on_each_pair's_order": {"agree": 3, "disagree": 0}}, "RPBE against r²SCAN": {"on_each_member's_sign": {"agree": 3, "disagree": 0}, "on_each_pair's_order": {"agree": 3, "disagree": 0}, "mean_difference": -0.0867, "mean_absolute_difference_as_percent_of_the_mean_size": 0.0, "mean_absolute_difference_in_changes_between_members_as_percent_of_their_mean_size": 8.5}, "PBEsol against r²SCAN": {"on_each_member's_sign": {"agree": 3, "disagree": 0}, "on_each_pair's_order": {"agree": 3, "disagree": 0}, "mean_difference": -0.09, "mean_absolute_difference_as_percent_of_the_mean_size": 0.0, "mean_absolute_difference_in_changes_between_members_as_percent_of_their_mean_size": 3.3}}}, {"quantity": "shift from the substrate's own line, of a surface atom that the species has changed, in eV", "methods_and_checks": ["Plane-wave PAW DFT in VASP 6.6.1, as the difference of total energies with and without a core hole, corrected on a surface for the hole's periodic images. Each functional takes the same structure, which r²SCAN+rVV10 in our DFT code relaxed, mostly from a learned potential's proposal. Each element's binding energies are tied to one measured line, so the functionals' agreement on their size shows little, and it's their changes between members that test them. The runs have a frozen core, and on our test molecules r²SCAN's 2p shifts of Al, Si, P and S were on average 6 to 7% larger than all-electron PySCF's, by up to 0.6 eV, and some metals' were off by as large a share or more. A small shift whose initial- and final-state parts nearly cancel can be off by a larger one. A member with unlike atoms of an element gives the sort that its note names. Unless the quantity names an element, that atom can be of another element from one member to the next, as the one that binds comes first. Outside metals each face has its own zero, its vacuum level, so a change of binding energy between faces includes that of their potentials, and spectra wouldn't show it as it stands. Members can differ in their site and coverage, and their own records have the known errors."], "members": [{"member": "EtOH", "note": "4f7/2 of surface Ir bonded to 9 Ir, and to O of the species", "r²SCAN": -0.17, "RPBE": -0.19, "PBEsol": -0.17}, {"member": "EtSH", "note": "4f7/2 of surface Ir bonded to 9 Ir, and to S of the species; its sort is unchecked against measurements", "r²SCAN": -0.12, "RPBE": -0.13, "PBEsol": -0.14}, {"member": "EtCOOH", "note": "4f7/2 of surface Ir bonded to 9 Ir, and to O of the species; its sort is unchecked against measurements", "r²SCAN": -0.09, "RPBE": -0.11, "PBEsol": -0.1}], "agreement": {"margin": 0.1, "all methods": {"on_each_member's_sign": {"agree": 2, "disagree": 0, "too_close_to_tell": 1}, "on_each_pair's_order": {"agree": 0, "disagree": 0, "too_close_to_tell": 3}}, "RPBE against r²SCAN": {"on_each_member's_sign": {"agree": 2, "disagree": 0, "too_close_to_tell": 1}, "on_each_pair's_order": {"agree": 0, "disagree": 0, "too_close_to_tell": 3}, "mean_difference": -0.0167, "mean_absolute_difference_as_percent_of_the_mean_size": 13.2, "mean_absolute_difference_in_changes_between_members_as_percent_of_their_mean_size": null}, "PBEsol against r²SCAN": {"on_each_member's_sign": {"agree": 2, "disagree": 0, "too_close_to_tell": 1}, "on_each_pair's_order": {"agree": 0, "disagree": 0, "too_close_to_tell": 3}, "mean_difference": -0.01, "mean_absolute_difference_as_percent_of_the_mean_size": 7.9, "mean_absolute_difference_in_changes_between_members_as_percent_of_their_mean_size": null}}}]}